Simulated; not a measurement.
{"formula": "YBiO3", "space_group": "R3c", "property": "point defect", "of": {"defect": "F on O's site"}, "method": {"name": "HSE06 supercell at one k-point, with the atoms held where r²SCAN left them after a search in PBEsol, and corrected for its size", "program": "VASP 6.6.1, with our DFT code for the band gap and the permittivities, and pydefect 0.10.1 for the correction"}, "notes": ["Charges from +1 to −3 were calculated, in a supercell of 60 atoms whose images lie 10.5 Å apart. There, at one mean-value k-point, away from Γ, VASP relaxed 20 defect structures with PBEsol, and then, with r²SCAN, the best at each charge that the defect held. A relaxation stops, often at its first step in the second functional, once it is predicted to gain under 4 meV more in the first or 8 meV in the second, and that gain is counted. One that runs out of steps may have up to 50 meV left. The size correction (after Kumagai and Oba) uses a static permittivity of 21 to 26 by axis.", "Only the nearest neighbours are listed, so longer bonds may be left out.", "In such a compound of Bi, HSE06's gap may be too wide as well as too narrow, and the levels' depths err with it.", "The remaining notes are on the crystal's structure and ground state.", "With spin–orbit coupling a gap in r²SCAN is usually too narrow, so it needn't be nearer the real one than the gap without."], "caution": "Some of these results are doubtful; see the notes after them.", "values": {"host_band_gap_eV": 4.3, "stable_charges": [1, -1], "further_charges_may_be_stable": true, "transition_levels": [{"charges": "+1/-1", "above_valence_band_eV": 3.26, "below_conduction_band_eV": 1.04}]}, "structure": {"cell": {"a": 6.055, "c": 15.025}, "sites": [["Y", "6a", 0, 0, 0], ["Bi", "6a", 0, 0, 0.2119], ["O", "18b", 0.0464, 0.2907, 0.1118]], "relaxed_in": "r²SCAN", "starting_structure": "a calculated one from the Materials Project"}, "ground_state": {"method": "r²SCAN", "program": "our DFT code", "energy_above_hull_meV_per_atom": 65, "magnetic_order": "none"}, "notes_on_the_results": {"notes": ["VASP then ran HSE06 on six of the defect's structures and on the perfect cell, with the atoms held. Those are the states that were stable in r²SCAN or might become so, and the hybrid hasn't tested any other charge. The valence-band top is the perfect cell's highest level, moved by r²SCAN's step from its k-point to the true top, and the gap of 4.3 eV is HSE06's by our DFT code. These values leave out spin–orbit coupling, which narrows the ground state's gap by 0.46 eV.", "The study in r²SCAN has these doubts. A charge more negative than −1 would be unusual for this defect, and isn't counted. Its last electrons may be trapped on the host's atoms beside it. By this method an electron also traps itself in the perfect crystal, by 0.79 eV, so no more than the rest of its depth binds it to the defect. Whether a charge more negative than 0 is stable isn't known, since that turns on an energy that this method can't give. The hybrid ran only on its structures, so a level beside a charge of −3 isn't settled here either.", "As the Fermi level rises through the gap, the defect's charge seems to go from +1 to −1, then −3. (+1/−1) lies 3.26 eV above the valence-band top and 1.04 eV below the conduction-band bottom. It takes more than one electron at once (negative U), and there the charge 0 lies 0.25 eV higher. (−1/−3) isn't settled, and came out 3.29 eV above the valence-band top and 1.02 eV below the conduction-band bottom. It takes more than one electron at once, but there the charge −2 lies 0.08 eV higher, so near that a negative U isn't shown.", "Counting from the valence-band top, the study from r²SCAN's energies, in the same gap, has (+1/0) at 3.20 eV; (0/−3) at 3.32 eV. That study's energy at a charge of 0 isn't plain r²SCAN's, whose self-interaction tends to spread a carrier. The trapped electron's energy is taken from its orbital, as calculated in the same structure without that carrier. Not all of that study's levels are settled.", "At a charge of +1, it has 2 Y at 2.24 to 2.38 Å and 2 Bi at 2.69 to 2.72 Å, where O had 2 Y at 2.22 to 2.35 Å and 2 Bi at 2.22 to 2.64 Å, and lies 0.3 Å off the site. At a charge of −1, it has 2 Y at 2.23 to 2.45 Å, 1 O at 2.66 Å and 1 Bi at 2.69 Å, where O had 2 Y at 2.22 to 2.35 Å and 2 Bi at 2.22 to 2.64 Å (of which 1 Bi is now 3.42 Å away), and lies 1.3 Å off the site. At a charge of −3, it has 2 Y at 2.30 to 2.58 Å, 2 Bi at 2.50 to 2.80 Å and 2 O at 2.72 Å, where O had 2 Y at 2.22 to 2.35 Å and 2 Bi at 2.22 to 2.64 Å (of which 1 Bi is now 3.30 Å away), and lies 1.2 Å off the site, and one O atom has moved 1.2 Å away from the defect's site.", "With self-interaction taken out, the study in r²SCAN traps an electron 1.11 eV from the conduction-band bottom, at a charge of 0. Methods can differ by half an eV or more on such a carrier, even on one structure.", "The remaining notes are on the crystal's structure and ground state.", "Another structure of this formula, one built by analogy in space group C2/c, lies 14 meV per atom below the crystal.", "Without spin–orbit coupling, a wide gap in r²SCAN of an oxide of Bi is typically within about 10% of the measured edge of absorption."], "on_the_method": {"known_error": "Twenty donors' levels were 0.13 eV from measured ones on average, but the eight deeper than 0.1 eV were 0.3 off and the worst 1.2."}}, "run_times": {"this_property": ["Our DFT code, r²SCAN single point (10 atoms, 4×4×4 k-mesh): 9 s on 4 vCPUs (Intel Xeon Platinum 8488C).", "Our DFT code, HSE06 single point with band energies (10 atoms, 3×3×3 k-mesh, bands at 4 k-points): 24 s on 16 vCPUs (AMD EPYC).", "Our DFT code, r²SCAN single point with band energies (10 atoms, 5×5×5 k-mesh, bands at 4 k-points): 8 s on 4 vCPUs (AMD EPYC).", "Our DFT code, r²SCAN DFPT Γ-point phonons, permittivity and Born charges with their ground state (10 atoms, 4×4×4 k-mesh, further k-points of its own for the field's response): 20 s on 16 vCPUs (AMD EPYC).", "pydefect, finite-size charge corrections, 32 runs: 2 to 4 s each on 4 vCPUs (AMD EPYC), summing to 89 s.", "Its runs, timed or not, include those on the perfect crystal, and the semilocal search for the defect's structures."]}}